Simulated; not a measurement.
{"material": "amorphous Si₈₄Ba₁₆ oxide", "nominal_atomic_percent": {"Ba": 5.63, "O": 64.79, "Si": 29.58}, "how_its_cells_were_made": "The learned potential PET-MAD-S 1.6 cooled 6 melts of about 100 atoms (starting temperature 4100 to 4500 K) at 89 to 99 K/ps, with its pressure corrected to DFT's, to 45% of their starting temperature, and then to 300 K in a few ps. VASP, in r²SCAN+rVV10 without spin, then relaxed each glass's atoms and volume at 0 K. Springs kept the hot anions from pairing. So fast a quench leaves more disorder than a real glass has, and the composition may really crystallise or unmix.", "cell": "Number 5 of 6. One cell's values scatter about the glass's.", "atoms_in_the_cell": {"Ba": 5, "O": 65, "Si": 30}, "structure": {"method": "A learned potential's quench, last relaxed in r²SCAN+rVV10 by our DFT code.", "cubic_cell_side_angstrom": 11.584, "positions_angstrom": {"Ba": [[6.74, 5.86, 4.0], [1.21, 4.52, 8.82], [4.32, 9.41, 5.2], [10.81, 5.51, 5.06], [1.97, 1.02, 4.36]], "O": [[7.83, 10.49, 11.23], [7.45, 4.58, 8.56], [4.86, 4.66, 8.92], [7.78, 10.0, 8.71], [5.27, 10.55, 10.58], [6.09, 9.98, 1.46], [4.66, 0.5, 8.56], [0.72, 9.01, 10.48], [3.19, 8.47, 11.28], [5.59, 1.29, 6.18], [1.54, 8.61, 1.65], [5.38, 3.25, 1.24], [6.34, 8.38, 3.63], [8.34, 5.14, 6.01], [2.45, 7.58, 6.25], [9.19, 5.95, 3.04], [5.3, 2.42, 3.76], [0.35, 6.58, 7.42], [3.16, 0.34, 6.37], [0.9, 9.36, 7.43], [10.33, 1.72, 0.84], [3.84, 2.73, 7.45], [10.91, 10.97, 11.42], [3.56, 4.01, 3.03], [10.84, 9.98, 5.5], [3.44, 1.6, 1.95], [2.3, 7.74, 8.87], [7.49, 1.29, 4.52], [8.2, 0.05, 6.71], [2.31, 5.99, 1.73], [11.49, 1.48, 10.08], [1.79, 10.03, 4.7], [6.5, 5.54, 10.86], [11.56, 8.1, 3.7], [10.68, 2.61, 7.95], [8.69, 6.48, 0.45], [1.01, 4.67, 11.26], [9.49, 3.1, 10.33], [0.64, 2.96, 5.85], [3.47, 0.88, 10.9], [11.52, 10.33, 2.87], [1.26, 0.97, 0.77], [3.06, 10.68, 1.21], [11.27, 6.35, 1.38], [9.91, 1.7, 5.56], [10.58, 8.72, 0.99], [4.13, 8.49, 2.21], [3.31, 5.16, 6.86], [5.86, 4.31, 6.49], [6.2, 0.87, 0.49], [6.29, 7.31, 1.22], [7.9, 2.78, 0.86], [9.68, 8.93, 10.19], [4.52, 6.66, 4.98], [10.22, 10.45, 7.99], [7.89, 2.65, 6.86], [2.1, 5.6, 4.51], [5.13, 11.42, 3.97], [9.01, 0.83, 9.11], [9.95, 4.29, 1.1], [2.87, 10.3, 9.48], [6.28, 2.98, 10.37], [0.29, 0.46, 6.78], [0.91, 4.26, 2.52], [7.23, 8.01, 10.42]], "Si": [[3.16, 6.25, 5.62], [11.43, 0.87, 0.02], [4.52, 4.2, 7.39], [11.43, 10.47, 6.93], [1.38, 7.79, 7.48], [5.79, 8.57, 2.18], [8.34, 1.44, 5.88], [6.44, 2.45, 0.3], [4.26, 1.17, 7.12], [9.7, 5.83, 1.55], [2.3, 5.0, 3.02], [0.05, 8.81, 2.19], [11.21, 1.96, 6.51], [10.89, 9.39, 11.13], [5.85, 1.08, 4.57], [9.42, 2.98, 0.38], [10.12, 1.98, 9.34], [3.01, 9.04, 1.21], [8.77, 11.13, 8.12], [6.34, 10.88, 0.17], [0.32, 9.63, 4.33], [0.9, 5.28, 1.12], [6.3, 4.46, 9.69], [7.19, 6.84, 11.54], [7.47, 4.21, 6.96], [2.27, 8.88, 10.01], [8.12, 9.32, 10.15], [2.84, 0.62, 0.78], [4.44, 2.78, 2.46], [4.07, 11.35, 9.85]]}}, "density": {"method": "The volume that VASP's r²SCAN+rVV10 gave after the learned potential's quench.", "known_error": "It was 4% from the measured density (root mean square) in 45 oxide glasses and dense films.", "g_per_cm3": 2.74}, "thermal_conductivity": {"method": "Calculated by the harmonic theory of Allen and Feldman, in r²SCAN+rVV10 without spin, by our plane-wave PAW DFT code. That relaxed the cell's atoms again at its volume, to 0.003 eV/Å, and found its force constants by perturbation theory, at 500 eV and Γ. They were interpolated to 4×4×4 wavevectors, with the long-ranged forces of the Born charges. A mode's diffusivity sums its couplings to the others by the heat flux, and we gave that sum's delta function a Gaussian's standard deviation of 1.4 meV, which is four spacings of the lower half of the modes. The modes have Bose–Einstein statistics, and the structure is frozen at every temperature. Anharmonicity, the long free paths of sound waves, any electrons' heat and a film's interfaces are left out.", "known_error": "It usually reads low, and it failed its check on films. For about 55 bulk oxide glasses at room temperature, it gave a median 0.8 of the measured value, and 0.65 to 1.1 for eight in ten. About a quarter of those were measured as diffusivities, which we multiplied by our own heat capacities. For 19 oxide and nitride films the median was 0.8 too, but that range was 0.5 to 1.6, and it predicted the changes between one laboratory's films no better than assuming none. In–Zn and In–Ga–Zn oxides read 0.45 to 0.75, and no oxide of Hf or Zr could be checked. Other temperatures are nearly unchecked, and the cold values can be much lower still, as Si₃N₄'s was at 100 K.", "cautions": ["Some of these results are doubtful; see the notes after them."], "at_300_k_w_per_m_k": 0.745, "along_x_y_and_z_at_300_k_w_per_m_k": [0.809, 0.685, 0.741], "by_temperature_w_per_m_k": {"100 K": 0.391, "150 K": 0.527, "200 K": 0.622, "250 K": 0.692, "300 K": 0.745, "400 K": 0.819, "500 K": 0.866, "600 K": 0.897}, "notes_on_the_results": {"cautions": ["In this cell, some interpolated modes away from Γ are imaginary, and are left out."]}}, "dielectric_response": {"method": "Perturbation theory in r²SCAN+rVV10 by our DFT code, on a shifted 2×2×2 mesh, with the ions' part from the harmonic modes at Γ. One soft mode can dominate that part in a cell.", "known_error": "These weren't themselves checked against measurements. In 356 oxide cells both constants were a median 2% above those of a method in VASP, whose static constant erred by about 25% against measured oxides. That one was 1.6 to 1.8 times too high for five of nine films with much La or Zr, and only 0.4 to 0.6 of the four highest measured constants, those of Nb₂O₅, SrTa₂O₆, LaLuO₃ and a bismuth borate.", "electronic_dielectric_constant": 2.29, "static_dielectric_constant": 6.71, "mean_born_charges_e": {"Ba": 2.56, "O": -1.65, "Si": 3.14}}, "run_times": ["r²SCAN+rVV10 relaxation, perturbation theory with a field and Allen–Feldman sums in our DFT code (100 atoms): 473 s on 16 vCPUs (AMD EPYC)."]}